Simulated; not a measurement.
{"formula": "NiS", "space_group": "R3m", "property": "relaxed structure and ground state", "method": {"name": "PBE", "program": "dft", "in_general": "The crystal is relaxed with density functional theory in a plane-wave PAW code, using PBE, a GGA functional, with spin. DFT starts from a learned potential's guess (PET-MAD or PET-OMat) where that lies near the starting structure, and from the starting structure too where the guess goes far. A few collinear magnetic orders are tried wherever a moment survives, and the relaxation keeps the starting symmetry unless such an order lowers it. All this is at 0 K, for perfectly ordered crystals, without zero-point energy, spin–orbit coupling, a Hubbard U or long-range dispersion forces."}, "structure": {"cell": {"a": 9.571, "c": 3.145}, "sites": [["Ni", "9b", 0.0881, 0.9119, 0], ["S", "9b", 0.2213, 0.7787, 0.1427]], "relaxed_in": "PBE", "starting_structure": "a measured one from the Crystallography Open Database", "before_relaxation": {"space_group": "R3m", "cell": {"a": 9.607, "c": 3.143}, "sites": [["Ni", "9b", 0.0877, 0.9123, 0], ["S", "9b", 0.2211, 0.7789, 0.1421]]}}, "values": {"volume_Å3_per_atom": 13.86, "density_g_per_cm3": 5.44, "formation_energy_eV_per_atom": -0.369, "band_gap_eV": 0.0, "magnetic_order": "none"}, "measured": ["Measured at an unlisted temperature: a = 9.607 Å and c = 3.143 Å (Grice and Ferguson, The Canadian Mineralogist 12, 248, 1974; COD 9004078). The relaxed volume is 0.7% smaller. In the measured cell, the relaxed fractional coordinates put every atom within 0.01 Å of its measured place."], "notes_on_the_results": {"notes": ["Relaxed NiS: space group R3m, 6 atoms in the primitive cell, 13.86 Å³ per atom, 5.44 g/cm³", "Neighbours: Ni has 5 S (1 at 2.25, 2 at 2.26 and 2 at 2.36 Å) and 2 Ni at 2.53 Å. S has 5 Ni (1 at 2.25, 2 at 2.26 and 2 at 2.36 Å).", "Formation energy: −0.369 eV per atom, from ferromagnetic fcc Ni (space group Fm-3m) and orthorhombic S₈ (space group Fddd).", "Magnetism: no moments. No lower state came from starting with parallel or opposed spins.", "Band gap (PBE): none, so it is a metal. The density of states at the Fermi level, averaged over about 0.1 eV, is 0.51 per eV per atom."]}, "run_times": {"this_calculation": ["PBE single point, 10 runs: from 4 s (6 atoms, 432 k-points, light settings) to 23 s (12 atoms, 216 k-points, spin-polarised, light settings) on 4 vCPUs (AMD EPYC), summing to 1.9 min.", "PBE relaxation (6 atoms, 540 k-points, 6 steps): 10 s on 4 vCPUs (AMD EPYC).", "PBE single point with band energies (6 atoms, 512 k-points, bands at 306 k-points): 14 s on 4 vCPUs (AMD EPYC).", "Together these used 9.3 vCPU-minutes."]}}